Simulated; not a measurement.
{"formula": "HoCr6Ge6", "space_group": "Amm2", "property": "phonon spectrum", "method": {"name": "harmonic phonons by finite displacements in r²SCAN", "program": "Our DFT code for the forces and phonopy 4.13 for the interpolation, with our own scripts for the force constants and sums", "known_error": "In our tests on crystals that r²SCAN makes magnetic metals, the highest optical frequency at Γ, without any longitudinal shift, was typically 4% from the measured one and at worst 19% (12 crystals), but it gave a stable ferromagnet (hcp Co) a large imaginary mode in two programs."}, "notes": ["The force constants are from frozen waves at 6 distinct wavevectors, on a superlattice that is at least 10 Å across.", "The k-mesh stands for a supercell 37 Å across, and not the 48 or more that we aim at in a metal, to keep within our limits on one calculation's memory and time.", "The electrons are smeared by 0.15 eV, which weakens any anomaly that comes from the Fermi surface.", "The sums over the modes are given whether or not the crystal survives to each temperature, and leave out anharmonicity, thermal expansion, the electrons' part and the spins' part.", "The sums also lack the part of the 4f electrons that are held in the core.", "The k-points can move a metal's low modes far: in our tests a denser mesh raised one by half in one metal, and made a large imaginary one real in another.", "An instability that the Fermi surface causes between the calculated wavevectors could be missed, as could a weak one to a uniform strain.", "The Debye temperature is that of a Debye spectrum with the same mean frequency, and can lie far from the usual one, which rests on the sound waves.", "The dispersion's lines are in the reciprocal axes of the conventional cell, and run from Γ up to the wave that doubles the primitive cell. A point with * is interpolated, which is least sure for the lowest branches, and can make a real mode imaginary.", "Wavevectors q are in the reciprocal axes of the conventional cell. After ≡ comes the shortest equivalent one.", "Our tests of these vibrations against measurement had no crystal with a partly filled 4f shell in the core.", "The remaining notes are on the crystal's structure and ground state.", "Ho is calculated as trivalent, with its 4f electrons held in the core, so their moment and levels are left out. Its PAW file is pslibrary's, regenerated with an added f projector that was set by agreement with VASP.", "r²SCAN puts the magnetic metals Cr, Fe and Co too low in energy beside many of their compounds, so one that has been made can seem unstable, most of all where that element is among its competing phases.", "r²SCAN can give a metal moments that are too large, or that the real one lacks, and can choose the wrong order.", "r²SCAN's large moments on Cr made several metals' volumes over 5% too large in our tests."], "caution": "The crystal's structure or ground state is in some doubt; see the notes after the results.", "structure": {"cell": {"a": 8.276, "b": 9.348, "c": 5.276}, "sites": [["Ho", "2a", 0, 0, 0], ["Cr", "4c", 0.2527, 0, 0.4789], ["Cr", "8f", 0.2505, 0.2437, 0.2613], ["Ge", "4c", 0.3466, 0, 0.9792], ["Ge", "4d", 0, 0.1619, 0.5073], ["Ge", "4e", 0.5, 0.1646, 0.5137]], "relaxed_in": "r²SCAN", "starting_structure": "a calculated one from the Materials Project"}, "values": {"has_imaginary_modes": false, "highest_frequency_cm-1": 327, "optical_frequencies_at_gamma_cm-1": [81, 88, 93, 97, 105, 110, 115, 122, 127, 137, 152, 153, 163, 163, 166, 173, 175, 175, 176, 182, 187, 198, 214, 225, 225, 225, 231, 240, 249, 253, 262, 266, 268, 292, 296, 327], "frequencies_at_zone_boundary_cm-1": {"q = (1/2, 0, 0)": [62, 64, 64, 66, 97, 108, 110, 114, 116, 116, 124, 125, 127, 129, 140, 142, 154, 162, 166, 170, 172, 176, 178, 184, 194, 198, 218, 225, 244, 248, 251, 254, 254, 256, 257, 282, 283, 308, 315], "q = (0, 1/2, 1/2)": [76, 77, 93, 94, 105, 112, 113, 116, 117, 119, 121, 123, 130, 141, 144, 145, 153, 158, 159, 165, 173, 177, 180, 188, 188, 198, 222, 225, 229, 242, 244, 252, 260, 267, 269, 276, 283, 286, 306], "q = (0, 0, 1) ≡ (0, 1, 0)": [77, 87, 94, 96, 107, 113, 117, 119, 124, 128, 129, 130, 133, 136, 139, 143, 152, 158, 160, 162, 167, 178, 183, 183, 200, 204, 232, 232, 236, 243, 245, 246, 258, 266, 268, 270, 280, 291, 298], "q = (1/2, 1/2, 1/2)": [80, 91, 94, 99, 102, 106, 109, 114, 116, 119, 120, 125, 126, 129, 138, 145, 150, 154, 162, 170, 177, 179, 183, 187, 196, 197, 220, 226, 242, 245, 249, 250, 251, 252, 255, 279, 282, 298, 306], "q = (1/2, 0, 1) ≡ (1/2, 1, 0)": [87, 92, 96, 103, 107, 108, 113, 114, 115, 120, 121, 127, 130, 135, 144, 149, 157, 160, 160, 166, 171, 179, 180, 187, 200, 201, 225, 235, 239, 241, 244, 249, 252, 260, 261, 280, 286, 287, 293]}, "dispersion_cm-1": {"(ζ, 0, 0)": {"ζ = 0": [0, 0, 0, 81, 88, 93, 97, 105, 110, 115, 122, 127, 137, 152, 153, 163, 163, 166, 173, 175, 175, 176, 182, 187, 198, 214, 225, 225, 225, 231, 240, 249, 253, 262, 266, 268, 292, 296, 327], "ζ = 1/4*": [34, 34, 58, 82, 88, 90, 105, 108, 110, 116, 122, 126, 134, 142, 147, 159, 164, 165, 171, 171, 175, 176, 180, 181, 186, 215, 216, 226, 234, 238, 245, 250, 259, 263, 264, 267, 292, 298, 323], "ζ = 1/2": [62, 64, 64, 66, 97, 108, 110, 114, 116, 116, 124, 125, 127, 129, 140, 142, 154, 162, 166, 170, 172, 176, 178, 184, 194, 198, 218, 225, 244, 248, 251, 254, 254, 256, 257, 282, 283, 308, 315]}, "(0, ζ, 0)": {"ζ = 0": [0, 0, 0, 81, 88, 93, 97, 105, 110, 115, 122, 127, 137, 152, 153, 163, 163, 166, 173, 175, 175, 176, 182, 187, 198, 214, 225, 225, 225, 231, 240, 249, 253, 262, 266, 268, 292, 296, 327], "ζ = 1/2*": [54, 56, 74, 90, 93, 96, 103, 114, 117, 119, 122, 127, 135, 147, 152, 155, 160, 165, 169, 173, 175, 179, 185, 189, 190, 191, 232, 233, 234, 235, 246, 249, 253, 257, 259, 274, 285, 293, 318], "ζ = 1": [77, 87, 94, 96, 107, 113, 117, 119, 124, 128, 129, 130, 133, 136, 139, 143, 152, 158, 160, 162, 167, 178, 183, 183, 200, 204, 232, 232, 236, 243, 245, 246, 258, 266, 268, 270, 280, 291, 298]}, "(0, 0, ζ)": {"ζ = 0": [0, 0, 0, 81, 88, 93, 97, 105, 110, 115, 122, 127, 137, 152, 153, 163, 163, 166, 173, 175, 175, 176, 182, 187, 198, 214, 225, 225, 225, 231, 240, 249, 253, 262, 266, 268, 292, 296, 327], "ζ = 1/2*": [76, 81, 91, 95, 107, 108, 113, 114, 118, 119, 120, 124, 134, 141, 150, 152, 155, 159, 163, 164, 167, 169, 181, 183, 189, 206, 215, 221, 222, 242, 246, 255, 262, 270, 274, 276, 278, 286, 305], "ζ = 1": [77, 87, 94, 96, 107, 113, 117, 119, 124, 128, 129, 130, 133, 136, 139, 143, 152, 158, 160, 162, 167, 178, 183, 183, 200, 204, 232, 232, 236, 243, 245, 246, 258, 266, 268, 270, 280, 291, 298]}}, "density_of_states": {"bin_width_cm-1": 20, "percent_of_modes": [0, 0, 1, 3, 7, 13, 11, 10, 12, 8, 2, 7, 12, 6, 5, 2, 0]}, "mean_frequency_cm-1": 177, "mean_frequency_by_element_cm-1": {"Ho": 107, "Cr": 208, "Ge": 159}, "debye_temperature_of_the_mean_frequency_K": 340, "widest_gap_cm-1": 0, "zero_point_energy_meV_per_atom": 33.0, "vibrational_free_energy_meV_per_atom": {"50 K": 33, "100 K": 30, "200 K": 13, "298 K": -15, "600 K": -143, "1000 K": -372}, "vibrational_entropy_J_per_K_mol_atoms": {"50 K": 2.4, "100 K": 9.6, "200 K": 22.6, "298 K": 31.6, "600 K": 48.4, "1000 K": 61.0}, "isochoric_heat_capacity_J_per_K_mol_atoms": {"50 K": 6.1, "100 K": 15.0, "200 K": 21.6, "298 K": 23.3, "600 K": 24.5, "1000 K": 24.8}, "isochoric_specific_heat_at_298_K_J_per_g_K": 0.332, "mean_on_site_force_constant_N_per_m": {"Ho": 125, "Cr": 143, "Ge": 124}, "rms_displacement_along_one_axis_at_298_K_Å": {"Ho": 0.073, "Cr": 0.072, "Ge": 0.079}, "rms_displacement_along_one_axis_at_0_K_Å": {"Ho": 0.033, "Cr": 0.042, "Ge": 0.041}, "rms_displacement_by_axis_at_298_K_Å": {"Ho": {"a": 0.07, "b": 0.079, "c": 0.069}, "Cr": {"a": 0.069, "b": 0.072, "c": 0.075}, "Ge": {"a": 0.063, "b": 0.087, "c": 0.085}}}, "ground_state": {"method": "r²SCAN", "program": "our DFT code", "energy_above_hull_meV_per_atom": 9, "magnetic_order_without_4f_moments": "antiferromagnetic"}, "notes_on_the_results": {"notes": ["The zone's boundary is listed only where a wave doubles the cell. The softest mode there has 59% of its kinetic energy on Ho, 26% on Ge and 15% on Cr, and moves the atoms mostly along b. Ho moves furthest.", "The spectrum has no gap wider than 6 cm⁻¹.", "The forces are those of its calculated antiferromagnetic order at 0 K.", "The remaining notes are on the crystal's structure and ground state.", "The crystal's relaxation began in space group P6/mmm with 13 atoms in the primitive cell, and didn't keep that symmetry.", "A non-collinear magnetic order, of which none was calculated, is likely to be lower."]}, "run_times": {"this_property": ["Our DFT code, r²SCAN single point, 102 runs (spin-polarised): from 39 s (26 atoms, 96 k-points) to 6.2 min (52 atoms, 48 k-points) on 16 vCPUs (Intel Xeon), summing to 5.4 h.", "phonopy, phonon spectrum and thermal properties from given force constants (13 atoms): 1 s on 4 vCPUs (AMD EPYC).", "phonopy, phonon density of states from given force constants (13 atoms): 1 s on 4 vCPUs (AMD EPYC).", "phonopy, phonon dispersion from given force constants (13 atoms): 2 s on 4 vCPUs (AMD EPYC).", "Together these used 86 vCPU-hours."]}}